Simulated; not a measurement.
{"formula": "Sr6TeSe2S3", "space_group": "C2/m", "property": "lattice thermal conductivity", "of": {"temperature_K": 300}, "method": {"name": "the phonons' Boltzmann equation with three-phonon, four-phonon and isotope scattering, and wave-like tunnelling between branches, on forces from r²SCAN+rVV10", "program": "The DFT code, phono3py 4.13 and FourPhonon 1.3, with our own scripts for the force constants", "known_error": "In our test of r²SCAN near 300 K on 44 crystals that are bonded in three dimensions, it lay typically 13% above single crystals' measured values and 50% above polycrystals', and one in ten was off by a factor of 2."}, "notes": ["Te and Se are ordered here on sites with like surroundings, over which a real sample may mix them at random. The conductivity is the ordered model's. Scattering by disorder is left out, so the disordered alloy's may be several times lower, above all where it mixes unlike masses.", "The conductivity is a mean over directions, for the perfect lattice as it is at 0 K, whether or not that survives to this temperature.", "The force constants were fitted to the forces in 118 randomly displaced supercells, with Born charges found by perturbation theory with r²SCAN.", "The strongest bonds set the cubic forces' share, which says little of a loosely held atom.", "The carriers' medians are weighted by the heat that each mode carries, and that of the free path needn't be the product of the other two. These medians follow whichever modes still carry the heat, so more scattering can raise them.", "Branches are counted from the lowest at each wavevector.", "The phonons' mesh has 630 wavevectors, and a listed mode's share of the heat is that of all its equivalent wavevectors together. The modes nearest Γ also stand for the longer waves that the mesh misses, so their shares, and those of the lowest frequencies, depend on the mesh.", "Tunnelling between branches is in the conductivity, and is left out of the shares of the heat and of the medians.", "An element's sites are numbered in the order in which the structure lists them.", "Wavevectors q are in the reciprocal axes of the conventional cell.", "The values leave out spin–orbit coupling.", "The remaining notes are on the crystal's structure and ground state.", "The gap in r²SCAN+rVV10 is typically 20 to 30% too narrow, by our tests.", "With spin–orbit coupling a gap in r²SCAN+rVV10 is usually too narrow, so it needn't be nearer the real one than the gap without."], "values": {"conductivity_W_per_m_K": 5.0, "conductivity_by_axis_W_per_m_K": {"a": 5.0, "b": 5.3, "c": 4.7}, "isotopically_pure_conductivity_W_per_m_K": 5.1, "conductivity_in_100_nm_grains_W_per_m_K": 3.0, "conductivity_by_axis_within_one_100_nm_grain_W_per_m_K": {"a": 2.8, "b": 3.4, "c": 3.0}, "frequency_below_which_heat_is_carried_in_100_nm_grains_cm-1": {"50%": 62, "90%": 118}, "percent_of_heat_by_the_lowest_three_branches_in_100_nm_grains": 55, "lattice_thermal_diffusivity_mm2_per_s": 3.8, "isochoric_heat_capacity_MJ_per_m3_K": 1.33, "heat_carriers": {"median_free_path_nm": 44, "median_speed_km_per_s": 2.3, "median_lifetime_ps": 18, "percent_of_heat_capacity_that_carries_half_the_heat": 1.6}, "frequency_below_which_heat_is_carried_cm-1": {"50%": 48, "90%": 104}, "percent_of_heat_by_frequency_cm-1": {"0 to 20": 16, "20 to 40": 25, "40 to 60": 25, "60 to 80": 18, "80 to 100": 6, "100 to 120": 5, "120 to 140": 3, "over 140": 2}, "percent_of_heat_by_branch": {"1": 37, "2": 18, "3": 15, "4": 6, "5": 5, "6": 2, "7 to 36": 17}, "modes_that_carry_the_most_heat": [{"branch": 1, "at": "q = (0, 1/15, 1/7)", "equivalent_wavevectors": 4, "frequency_cm-1": 18, "speed_km_per_s": 2.3, "lifetime_ps": 290, "percent_of_heat": 3.6}, {"branch": 2, "at": "q = (1/3, 0, 0)", "equivalent_wavevectors": 2, "frequency_cm-1": 14, "speed_km_per_s": 2.3, "lifetime_ps": 410, "percent_of_heat": 3.2}, {"branch": 1, "at": "q = (0, 1/15, 0)", "equivalent_wavevectors": 2, "frequency_cm-1": 12, "speed_km_per_s": 2.3, "lifetime_ps": 470, "percent_of_heat": 3.2}, {"branch": 1, "at": "q = (1/3, 1/15, −1/7)", "equivalent_wavevectors": 4, "frequency_cm-1": 21, "speed_km_per_s": 2.3, "lifetime_ps": 260, "percent_of_heat": 3.2}, {"branch": 1, "at": "q = (1/3, 0, 0)", "equivalent_wavevectors": 2, "frequency_cm-1": 14, "speed_km_per_s": 2.3, "lifetime_ps": 380, "percent_of_heat": 3.0}, {"branch": 1, "at": "q = (1/3, 1/15, 1/7)", "equivalent_wavevectors": 4, "frequency_cm-1": 24, "speed_km_per_s": 2.3, "lifetime_ps": 160, "percent_of_heat": 1.7}, {"branch": 2, "at": "q = (0, 1/15, 1/7)", "equivalent_wavevectors": 4, "frequency_cm-1": 18, "speed_km_per_s": 2.6, "lifetime_ps": 85, "percent_of_heat": 1.3}, {"branch": 3, "at": "q = (1/3, 0, −1/7)", "equivalent_wavevectors": 2, "frequency_cm-1": 31, "speed_km_per_s": 4.3, "lifetime_ps": 49, "percent_of_heat": 1.3}], "heat_capacity_weighted_anharmonic_linewidth_percent_of_frequency": 1.2, "cubic_forces_at_classical_thermal_displacements_percent_of_harmonic": 18, "four_phonon_percent_of_heat_carrying_phonons_scattering": 7, "tunnelling_percent_of_conductivity": 3}, "structure": {"cell": {"a": 19.126, "b": 4.38, "c": 8.785, "beta": 103.4}, "sites": [["Sr", "4i", 0.1659, 0, 0.5874], ["Sr", "4i", 0.1728, 0, 0.0819], ["Sr", "4i", 0.4981, 0, 0.2666], ["Te", "2a", 0, 0, 0], ["Se", "4i", 0.3329, 0, 0.6651], ["S", "2c", 0, 0, 0.5], ["S", "4i", 0.3334, 0, 0.1686]], "relaxed_in": "r²SCAN+rVV10", "starting_structure": "a calculated one from the Alexandria database"}, "ground_state": {"method": "r²SCAN+rVV10", "program": "dft", "energy_above_hull_meV_per_atom": 27, "magnetic_order": "none"}, "notes_on_the_results": {"notes": ["The conductivity would be 9% higher without four-phonon scattering, and 1% lower in the relaxation-time approximation.", "Our own correction for the longest sound waves, which phono3py's mesh samples poorly, gives 11% of the conductivity.", "The grains' walls are taken to scatter every phonon. The conductivity in grains includes 0.17 W/(m K) of tunnelling, which was calculated again with the walls' scattering added to the modes' widths. The values by axis within one grain include tunnelling.", "Tunnelling isn't calculated again for the mean values without four-phonon scattering and with one isotope of each element, but is held at 0.17 W/(m K).", "By the fitted force constants, the lowest optical mode at Γ is 59 cm⁻¹, moving the atoms mostly along b, with 52% of its kinetic energy on Sr (27% on Sr3 and 18% on Sr2) and 33% on Te; and the lowest mode of the waves that double the cell, at the zone-boundary point q = (1, 0, 0), is 38 cm⁻¹, moving the atoms mostly along b, with 52% of its kinetic energy on Sr (39% on Sr3) and 33% on Te. Under 40 cm⁻¹ the fit can be off by tens of cm⁻¹, and can hide a weak instability. A mode can be low because its atoms are heavy, so these shares needn't show which atom is held most loosely.", "A separate calculation of its harmonic spectrum, by frozen waves, found no imaginary mode at its own wavevectors."]}, "run_times": {"this_property": ["Drawing of randomly displaced supercells: 1 s on 4 vCPUs (AMD EPYC).", "r²SCAN+rVV10 single point, 122 runs: from 7 s (48 atoms, 4 k-points) to 25 s (60 atoms, 8 k-points) on 16 vCPUs, summing to 29 min.", "r²SCAN DFPT permittivity and Born charges with their ground state (12 atoms, 36 k-points, further k-points of its own for the field's response): 54 s on 16 vCPUs (AMD EPYC).", "phono3py and FourPhonon, phonon Boltzmann transport with three-phonon scattering and randomly sampled four-phonon processes, after a fit of force constants to given forces (12 atoms, 630 three-phonon q-points): 4.0 min on 16 vCPUs (AMD EPYC).", "Together these used 9.0 vCPU-hours."]}}